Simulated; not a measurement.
{"material": "K", "space_group": "Fm-3m (225)", "method": "Plane-wave PAW DFT in our DFT code, on a perfect, fully ordered crystal, which may really be disordered, or stable only at another pressure or temperature. The main method, r²SCAN, relaxed it at 0 K within its space group, and searched its primitive cell for a lower electronic or magnetic state. Its Fermi surface is in r²SCAN, PBEsol, LAK (the meta-GGA of Lebeda, Aschebrock and Kümmel) and HSE06, all from that structure and any moments, with no further search. Spin–orbit coupling is left out unless it's named. The interpolated bands were cut into sheets at a row of energies, for a thermal mean at 295 K, and Chambers's formula was summed over the electrons' semiclassical orbits on them, without magnetic breakdown. Except in any section on phonons, the scattering isn't calculated. Every state is assumed to have either the same mean free path λ or the same relaxation time, whose size then cancels from the weak-field Hall coefficient.", "definitions": "The Hall tensor R is that of E = (R B) × J, and is negative for electrons. Its mean is a third of its trace. The Hall density is 1/|eR|, from that mean, and counts the carriers only for a single round pocket. ρλ is the resistivity times an equal path, and its mean is that of the mean conductivity. The Hall mobility is the size of the mean R over the mean resistivity, so in an anisotropic metal it mixes directions. It's left out where the anisotropy is extreme, or puts it above the mobility for every choice of axes. The ballistic conductance is per area of the named plane. x lies along a, y in the plane of a and b, and z at right angles to both.", "tests": "Our tests, as shares of a Hall tensor's largest component (or of 0.5e-10 m³/C, if that is more), for assumed scattering: in the main method, finer meshes and sheets moved about 4,000 metals' tensors at 0 K by a median 0.3%, about one in 100 by over 10%, and the worst by 56%. Our own sum over the triangles stands in for the orbits where the usual sheets failed, where ρλ differs over tenfold between directions, or where the tensors at 0 and 295 K lie very far apart. In PBEsol, VASP with BoltzTraP2 repeated 131 cells of up to 8 atoms within a median 2.5% for equal paths and 5% for equal times, though a tenth were over about 20% off, and the worst 73%. The finer settings moved the mean transverse magnetoresistance at 100 T nm by a median 0.3% of itself and up to 20%, where it's over 0.001%. HSE06's k-mesh is twice as coarse as the others', and neither it nor the phonons' meshes were tested.", "lab_check": "Our Hall coefficients missed their lab check, which was fixed beforehand for equal paths. In 16 nonmagnetic elements at room temperature, the main method's differed from the measured ones by a median 59%, and had the wrong sign in 5 of the 14 that aren't near zero. For equal times they differed by 41%, with one of those signs wrong and another value near zero, and with the phonons' own scattering by 24% (in 15), with none wrong. Most of the measurements were taken at second hand, and one doubtful one was left out.", "series": ["Elemental metals: Hall coefficients"], "with_the_phonons'_scattering": {"method": "The linearised Boltzmann equation was solved at 295 K, at each functional's own 0 K lattice and without spin–orbit coupling, with harmonic phonons and their couplings from density-functional perturbation theory. It leaves out thermal expansion, anharmonicity, defects and all other scattering. The mean free path is ρλ over the resistivity, averaged over three axes.", "by_method": {"r²SCAN": {"Hall_coefficient_1e-10_m3_C": -4.8, "resistivity_uohm_cm": 3.18, "mean_free_path_nm": 72.3, "Hall_mobility_cm2_V_s": 150.0, "cell_lengths_A": [6.749, 6.749, 6.749]}, "PBEsol": {"Hall_coefficient_1e-10_m3_C": -4.44, "resistivity_uohm_cm": 5.19, "mean_free_path_nm": 42.0, "Hall_mobility_cm2_V_s": 86.0, "cell_lengths_A": [6.577, 6.577, 6.577]}, "RPBE": {"Hall_coefficient_1e-10_m3_C": -5.05, "resistivity_uohm_cm": 6.7, "mean_free_path_nm": 35.4, "Hall_mobility_cm2_V_s": 75.0, "cell_lengths_A": [6.86, 6.86, 6.86]}}, "the_resistivity's_lab_check": "This method passed its lab check on elemental metals. At room temperature the main method differed from the measured phonon-limited resistivities of 7 nonmagnetic cubic metals by 8% on average (6 too low), and gave no value for one hexagonal one. In the one magnet, whose scattering by spins it leaves out, it was 55% too low. It differed from less certain values for Ru by 13% on average (all too low)."}, "Hall_coefficient_at_295_K_for_assumed_scattering_1e-10_m3_C": {"r²SCAN": {"equal_mean_free_paths": -4.8, "equal_relaxation_times": -4.8}, "PBEsol": {"equal_mean_free_paths": -4.8, "equal_relaxation_times": -4.8}, "LAK": {"equal_mean_free_paths": -4.8, "equal_relaxation_times": -4.8}, "HSE06": {"equal_mean_free_paths": -4.8, "equal_relaxation_times": -4.8}}, "its_mean_for_equal_paths": {"sign": "All 4 methods with a value have it negative, though they share that assumption.", "range_across_methods_1e-10_m3_C": 0.0, "as_percent_of_their_mean_size": 0.0}, "from_that_mean": {"r²SCAN": {"sign": "as of electrons", "Hall_density_1e22_per_cm3": 1.3, "Hall_density_per_atom": 0.999, "Hall_mobility_for_each_nm_of_path_cm2_V_s": 2.09}, "PBEsol": {"sign": "as of electrons", "Hall_density_1e22_per_cm3": 1.3, "Hall_density_per_atom": 0.999, "Hall_mobility_for_each_nm_of_path_cm2_V_s": 2.09}, "LAK": {"sign": "as of electrons", "Hall_density_1e22_per_cm3": 1.3, "Hall_density_per_atom": 0.999, "Hall_mobility_for_each_nm_of_path_cm2_V_s": 2.09}, "HSE06": {"sign": "as of electrons", "Hall_density_1e22_per_cm3": 1.3, "Hall_density_per_atom": 0.999, "Hall_mobility_for_each_nm_of_path_cm2_V_s": 2.09}}, "by_band_in_r²SCAN_for_equal_paths": {"about": "The bands near the Fermi level, upwards in energy, but for those with next to no part. Two that a screw axis sticks together on a face of the zone count as one.", "bands": [{"percent_of_the_conductivity": 100.0, "part_of_the_mean_Hall_coefficient_1e-10_m3_C": -4.8}]}, "magnetoresistance": {"about": "The rise of the resistivity in a field, in % and to no finer than 0.001, for equal paths. It depends only on the field times the path. A mean is over fields and currents along x, y and z. These values have no lab check.", "transverse_mean": {"r²SCAN": {"100 T nm": 0.0, "1000 T nm": 0.0}, "PBEsol": {"100 T nm": 0.0, "1000 T nm": 0.003}, "LAK": {"100 T nm": 0.0, "1000 T nm": 0.001}, "HSE06": {"100 T nm": 0.0, "1000 T nm": 0.001}}, "longitudinal_mean": {"r²SCAN": {"100 T nm": 0.0, "1000 T nm": 0.0}, "PBEsol": {"100 T nm": 0.0, "1000 T nm": 0.002}, "LAK": {"100 T nm": 0.0, "1000 T nm": 0.0}, "HSE06": {"100 T nm": 0.0, "1000 T nm": 0.001}}}, "Fermi_surface": {"r²SCAN": {"rho_lambda_1e-16_ohm_m2": 23.0, "mean_speed_1e5_m_s": 8.43, "ballistic_conductance_1e15_S_m2": {"(001)": 0.327, "(110)": 0.326, "(111)": 0.326}}, "PBEsol": {"rho_lambda_1e-16_ohm_m2": 23.0, "mean_speed_1e5_m_s": 7.88, "ballistic_conductance_1e15_S_m2": {"(001)": 0.326, "(110)": 0.327, "(111)": 0.326}}, "LAK": {"rho_lambda_1e-16_ohm_m2": 23.0, "mean_speed_1e5_m_s": 8.68, "ballistic_conductance_1e15_S_m2": {"(001)": 0.327, "(110)": 0.326, "(111)": 0.326}}, "HSE06": {"rho_lambda_1e-16_ohm_m2": 23.0, "mean_speed_1e5_m_s": 9.05, "ballistic_conductance_1e15_S_m2": {"(001)": 0.326, "(110)": 0.327, "(111)": 0.326}}}, "at_0_K": {"Hall_coefficient_1e-10_m3_C": {"r²SCAN": {"equal_mean_free_paths": -4.8, "equal_relaxation_times": -4.8}}, "largest_change_of_a_component_with_finer_meshes_and_sheets_in_r²SCAN": {"equal_mean_free_paths": {"1e-10_m3_C": 0.003, "percent_of_the_largest_component": 0.1}, "equal_relaxation_times": {"1e-10_m3_C": 0.002, "percent_of_the_largest_component": 0.0}}}, "copper_calculated_likewise": {"Hall_coefficient_at_295_K_1e-10_m3_C": {"with_the_phonons'_scattering": {"r²SCAN": -0.399, "PBEsol": -0.389, "RPBE": -0.477}, "equal_mean_free_paths": {"r²SCAN": -0.357, "PBEsol": -0.358, "LAK": -0.35, "HSE06": -0.375}, "equal_relaxation_times": {"r²SCAN": -0.452, "PBEsol": -0.453, "LAK": -0.444, "HSE06": -0.472}}, "transverse_magnetoresistance_at_100_T_nm_percent": {"r²SCAN": 0.027, "PBEsol": 0.027, "LAK": 0.027, "HSE06": 0.028}}, "structure_in_r²SCAN": {"conventional_cell": {"lengths_A": [6.7485, 6.7485, 6.7485], "angles_deg": [90.0, 90.0, 90.0]}, "primitive_vectors_A": [[0.0, 3.3743, 3.3743], [3.3743, 0.0, 3.3743], [3.3743, 3.3743, 0.0]], "fractional_sites": [["K", 0.0, 0.0, 0.0]]}, "run_times": ["r²SCAN relaxation of the crystal, with a search for lower electronic states, in our DFT code (1 atoms): 12 s on 32 vCPUs (AMD EPYC).", "r²SCAN Fermi sheets at 295 K, with their orbits in a magnetic field, in our DFT code (1 atoms): 9 s on 16 vCPUs (Intel Xeon).", "r²SCAN Fermi sheets at 0 K, with their orbits in a magnetic field, in our DFT code, 2 runs (1 atoms): 4 to 10 s each on 16 vCPUs (AMD EPYC, Intel Xeon).", "PBEsol Fermi sheets at 295 K, with their orbits in a magnetic field, in our DFT code (1 atoms): 8 s on 16 vCPUs (Intel Xeon).", "LAK Fermi sheets at 295 K, with their orbits in a magnetic field, in our DFT code (1 atoms): 19 s on 16 vCPUs (Intel Xeon).", "HSE06 Fermi sheets at 295 K, with their orbits in a magnetic field, in our DFT code (1 atoms): 12 s on 16 vCPUs (Intel Xeon).", "r²SCAN phonons and their Hall coefficient, in our DFT code (1 atoms): 98 s on 32 vCPUs (Intel Xeon).", "PBEsol relaxation of the crystal, with a search for lower electronic states, in our DFT code (1 atoms): 21 s on 32 vCPUs (Intel Xeon).", "PBEsol phonons and their Hall coefficient, in our DFT code (1 atoms): 54 s on 32 vCPUs (Intel Xeon).", "RPBE relaxation of the crystal, with a search for lower electronic states, in our DFT code (1 atoms): 9 s on 32 vCPUs (AMD EPYC).", "RPBE phonons and their Hall coefficient, in our DFT code (1 atoms): 73 s on 32 vCPUs (Intel Xeon)."]}